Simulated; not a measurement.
{"formula": "RhF4", "space_group": "Fdd2", "property": "infrared spectrum", "method": {"name": "PBEsol+U (U = 3.5 eV on Rh), from the harmonic vibrations at Γ and the Born charges", "program": "dft", "known_error": "In our tests of r²SCAN on 200 measured infrared and Raman lines of 41 crystals, half of the frequencies were within 1.6% and nine in ten within 7%, soft ones worst, but no intensity was compared with a measurement; none of those tests was on a magnet or was in PBEsol+U."}, "notes": ["By symmetry, the optical modes are 7A2, seen in Raman spectra alone; and 6A1 + 7B1 + 7B2, seen in both Raman and infrared spectra.", "Only a few kinds of bond are examined in naming a mode's motion, so it may also stretch others.", "The lines are at their harmonic, transverse frequencies. Stability away from Γ wasn't calculated. Intensities are areas, averaged over directions and for a mole of the formula as it's written. A relative one has the largest as 100, and is null where symmetry forbids the line. Brackets give the direction of the field that is absorbed. Only the main shares of the kinetic energy are given.", "The remaining notes are on the crystal's structure and ground state.", "r²SCAN can choose the wrong magnetic order, or give one to a crystal that really has none."], "caution": "Some of these results are doubtful; see the notes after them.", "values": {"infrared_active_lines": 20, "strongest_line_cm-1": 503, "its_intensity_km_per_mol": 378, "total_intensity_km_per_mol": 1198, "highest_polar_longitudinal_frequency_cm-1": 703, "lines": [{"frequency_cm-1": 92, "symmetry": "A1 (∥ c)", "relative_intensity": 0, "raman_active": true, "kinetic_energy": "F 100%"}, {"frequency_cm-1": 115, "symmetry": "B2 (∥ b)", "relative_intensity": 0, "raman_active": true, "kinetic_energy": "F 81%, Rh 19%"}, {"frequency_cm-1": 133, "symmetry": "B1 (∥ a)", "relative_intensity": 0, "raman_active": true, "kinetic_energy": "F 75%, Rh 25%"}, {"frequency_cm-1": 142, "symmetry": "B1 (∥ a)", "relative_intensity": 2, "raman_active": true, "kinetic_energy": "F 92%"}, {"frequency_cm-1": 164, "symmetry": "B2 (∥ b)", "relative_intensity": 0, "raman_active": true, "kinetic_energy": "F 93%"}, {"frequency_cm-1": 174, "symmetry": "A2", "relative_intensity": null, "raman_active": true, "kinetic_energy": "Rh 58%, F 42%"}, {"frequency_cm-1": 188, "symmetry": "A2", "relative_intensity": null, "raman_active": true, "kinetic_energy": "F 95%"}, {"frequency_cm-1": 203, "symmetry": "A1 (∥ c)", "relative_intensity": 2, "raman_active": true, "kinetic_energy": "F 94%"}, {"frequency_cm-1": 218, "symmetry": "A1 (∥ c)", "relative_intensity": 0, "raman_active": true, "kinetic_energy": "F 98%"}, {"frequency_cm-1": 222, "symmetry": "B2 (∥ b)", "relative_intensity": 2, "raman_active": true, "kinetic_energy": "F 68%, Rh 32%"}, {"frequency_cm-1": 228, "symmetry": "A2", "relative_intensity": null, "raman_active": true, "kinetic_energy": "F 100%"}, {"frequency_cm-1": 253, "symmetry": "B1 (∥ a)", "relative_intensity": 0, "raman_active": true, "kinetic_energy": "F 85%, Rh 15%"}, {"frequency_cm-1": 267, "symmetry": "B2 (∥ b)", "relative_intensity": 0, "raman_active": true, "kinetic_energy": "F 73%, Rh 27%"}, {"frequency_cm-1": 271, "symmetry": "A2", "relative_intensity": null, "raman_active": true, "kinetic_energy": "F 84%, Rh 16%"}, {"frequency_cm-1": 309, "symmetry": "B1 (∥ a)", "relative_intensity": 0, "raman_active": true, "kinetic_energy": "F 65%, Rh 35%"}, {"frequency_cm-1": 366, "symmetry": "B1 (∥ a)", "relative_intensity": 2, "raman_active": true, "kinetic_energy": "F 80%, Rh 20%"}, {"frequency_cm-1": 382, "symmetry": "A2", "relative_intensity": null, "raman_active": true, "kinetic_energy": "F 97%"}, {"frequency_cm-1": 384, "symmetry": "B2 (∥ b)", "relative_intensity": 6, "raman_active": true, "kinetic_energy": "F 87%", "motion": "stretches Rh–F"}, {"frequency_cm-1": 415, "symmetry": "A1 (∥ c)", "relative_intensity": 7, "raman_active": true, "kinetic_energy": "F 85%, Rh 15%"}, {"frequency_cm-1": 490, "symmetry": "B1 (∥ a)", "relative_intensity": 94, "raman_active": true, "kinetic_energy": "F 80%, Rh 20%", "motion": "stretches Rh–F"}, {"frequency_cm-1": 503, "symmetry": "B2 (∥ b)", "relative_intensity": 100, "raman_active": true, "kinetic_energy": "F 74%, Rh 26%", "motion": "stretches Rh–F"}, {"frequency_cm-1": 544, "symmetry": "A1 (∥ c)", "relative_intensity": 19, "raman_active": true, "kinetic_energy": "F 97%", "motion": "stretches Rh–F"}, {"frequency_cm-1": 561, "symmetry": "A2", "relative_intensity": null, "raman_active": true, "kinetic_energy": "F 95%", "motion": "stretches Rh–F"}, {"frequency_cm-1": 668, "symmetry": "A2", "relative_intensity": null, "raman_active": true, "kinetic_energy": "F 87%", "motion": "stretches Rh–F"}, {"frequency_cm-1": 676, "symmetry": "B2 (∥ b)", "relative_intensity": 23, "raman_active": true, "kinetic_energy": "F 81%, Rh 19%", "motion": "stretches Rh–F"}, {"frequency_cm-1": 678, "symmetry": "B1 (∥ a)", "relative_intensity": 32, "raman_active": true, "kinetic_energy": "F 81%, Rh 19%", "motion": "stretches Rh–F"}, {"frequency_cm-1": 680, "symmetry": "A1 (∥ c)", "relative_intensity": 27, "raman_active": true, "kinetic_energy": "F 84%, Rh 16%", "motion": "stretches Rh–F"}]}, "structure": {"cell": {"a": 9.084, "b": 9.532, "c": 5.805}, "sites": [["Rh", "8a", 0, 0, 0], ["F", "16b", 0.1205, 0.0836, 0.2537], ["F", "16b", 0.1204, 0.0841, 0.789]], "relaxed_in": "r²SCAN", "starting_structure": "a calculated one from the Open Quantum Materials Database"}, "ground_state": {"method": "r²SCAN", "program": "dft", "energy_above_hull_meV_per_atom": 0, "magnetic_order": "ferromagnetic"}, "notes_on_the_results": {"notes": ["In r²SCAN the gap is under 0.3 eV, so the crystal was relaxed again in PBEsol+U, with a U of 3.5 eV on Rh. These results are for that crystal, and the structure that is given is the one from which it began. The new cell is 2.4% larger, and its gap on the k-mesh is 0.61 eV.", "The second strongest line, at 490 cm⁻¹, is 94% as strong as the strongest, so a small error could make them change places.", "The Born charges, as means over directions and each element's atoms, are 3.37 for Rh and −0.84 for F. A line's dipole needn't follow from the mean Born charges, since their principal values run from 2.74 to 3.95 for Rh and from −2.50 to −0.23 for F.", "The remaining notes are on the crystal's structure and ground state.", "Without a U, the gap in r²SCAN of a compound with moments on an open d shell can be several times too narrow.", "The ground state leaves out spin–orbit coupling, which is strong on Rh, and can change or remove the moments, and with them the order and any gap."]}, "run_times": {"this_property": ["PBEsol+U single point, 6 runs (10 atoms, spin-polarised): from 7 s (36 k-points, light settings) to 23 s (288 k-points) on 4 vCPUs (AMD EPYC), summing to 78 s.", "PBEsol+U search for the lowest filling of the orbitals, 2 runs (10 atoms, 3×3×3 k-mesh, spin-polarised, light settings): 5 to 43 s each on 4 vCPUs (AMD EPYC).", "PBEsol+U relaxation (10 atoms, 189 k-points, spin-polarised, 6 steps): 14 s on 16 vCPUs (AMD EPYC).", "PBEsol+U single point with band energies (10 atoms, 288 k-points, bands at 161 k-points, spin-polarised): 21 s on 16 vCPUs (AMD EPYC).", "PBEsol+U single point with band energies, 2 runs (10 atoms, 288 k-points, spin-polarised): 25 s (bands at 23 k-points) and 25 s (bands at 15 k-points) on 4 vCPUs (AMD EPYC).", "PBEsol+U DFPT Γ-point phonons, permittivity and Born charges with their ground state (10 atoms, 192 k-points, further k-points of its own for the field's response, spin-polarised): 47 s on 16 vCPUs (AMD EPYC).", "Together these used 34 vCPU-minutes."]}}